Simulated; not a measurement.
{"formula": "AgBSe2", "space_group": "P2_1", "property": "refractive index and optical absorption", "method": {"name": "r²SCAN+rVV10 by independent particles, moved to HSE06's gap, without excitons, local fields, phonons or spin–orbit coupling", "program": "dft", "known_error": "In our tests on 54 crystals with direct gaps over 1.2 eV, it missed the refractive index measured below the gap by 3% on average, while Abbe numbers were about a quarter too high, and absorption near the edge was often only half the measured."}, "notes": ["Local fields would lower the index and the absorption most for light polarised perpendicular to its layers. In our tests on four layered semiconductors, that index less the one within the layers was 0.2 to 0.6 too high, so a large birefringence may be half the real one, and a small one many times too small or of the wrong sign.", "The onsets share the error of HSE06's gap. In our tests on 80 compounds of Cu or Ag, HSE06 missed the measured gap by 0.35 eV on average, and was usually too narrow.", "Coordinates of k are in the reciprocal axes of the conventional cell.", "The remaining notes are on the crystal's structure and ground state.", "r²SCAN+rVV10 puts Cu's and Ag's filled d levels too high, so such a compound's gap is typically 0.6 to 1.1 eV too narrow, and can close."], "caution": "Some of these results are doubtful; see the notes after them.", "structure": {"cell": {"a": 5.525, "b": 4.238, "c": 7.32, "beta": 94.06}, "sites": [["Ag", "2a", 0.0742, 0, 0.1395], ["B", "2a", 0.0904, 0.8526, 0.6363], ["Se", "2a", 0.2084, 0.6208, 0.4152], ["Se", "2a", 0.3079, 0.8602, 0.8522]], "relaxed_in": "r²SCAN+rVV10", "starting_structure": "a calculated one from the Alexandria database"}, "values": {"refractive_index_at_long_wavelengths": 2.63, "electronic_permittivity": 6.94, "refractive_index_at_589_nm": 2.94, "refractive_index_at_589_nm_by_polarisation": {"at 11° from a": 2.73, "along b": 2.81, "at 15° from c": 3.27}, "birefringence_at_long_wavelengths": 0.359, "birefringence_at_589_nm": 0.544, "abbe_number": null, "onset_of_direct_absorption_at_1_per_μm_eV": 2.18, "onset_above_band_gap_eV": 0.45, "onset_of_direct_absorption_at_10_per_μm_eV": 2.79, "direct_absorption_at_589_nm_per_μm": 0.92, "efficiency_of_an_ideal_solar_cell_0.5_μm_thick_by_direct_absorption_percent": 20.3}, "ground_state": {"method": "r²SCAN+rVV10", "program": "dft", "energy_above_hull_meV_per_atom": 104, "magnetic_order": "none"}, "notes_on_the_results": {"notes": ["Every transition is moved up by 0.51 eV, which makes the least direct gap 1.74 eV, as in HSE06. That is also its band gap, to within 0.02 eV.", "The transition across r²SCAN+rVV10's least direct gap, at the zone-boundary point k = (0.5, 0, −0.5), is weak: its Kane energy 2|p|²/m is 0.19 eV, as a mean over polarisations. No transition at that point up to 3.0 eV higher has a mean Kane energy of 1 eV.", "Direct absorption that is under 1 per μm, but can still matter in a thick piece, begins at the least direct gap of 1.74 eV.", "Some polarisation reaches 1 per μm at 1.76 eV, and at 2.37 eV all of them do, a spread of 0.61 eV. The first polarisation lies perpendicular to the ab plane and the last along b, 90° apart.", "Up to 9 eV, the mean ε₂, smoothed by 0.1 eV, has peaks of 7.0 at 3.3 eV, 6.3 at 3.9 eV and 7.8 at 5.9 eV.", "Light of 589 nm lies above the direct gap, so the index there is the real part of a complex one, which we haven't tested and which can change fast with the wavelength. The mean index rises by 0.3318 from 656 to 486 nm, for an Abbe number of 5.9, which doesn't count, since the crystal absorbs at or near those wavelengths.", "Sunlight (AM1.5G) offers 21.6 mA/cm² above the band gap of 1.73 eV, of which a film 500 nm thick on a mirror, with no reflection at its front, absorbs 15.5. With only the radiative loss of a perfect absorber with that gap, a film's efficiency would be 20.3%.", "Spin–orbit coupling, which is left out, narrows the band gap by 0.05 eV, and may move the onsets by as much.", "The remaining notes are on the crystal's structure and ground state.", "Another structure of this formula, one built by analogy with a form of CuBSe₂, in space group I-42d, lies 58 meV per atom below the crystal."]}, "run_times": {"this_property": ["HSE06 single point with band energies (8 atoms, 96 k-points, bands at 4 k-points): 25 s on 16 vCPUs (AMD EPYC).", "r²SCAN+rVV10 single point with independent-particle optics (8 atoms, 96 k-points, 48-point k-mesh for the optics, 87 bands, k·p interpolation between the k-points): 37 s on 4 vCPUs (AMD EPYC).", "r²SCAN+rVV10 single point with independent-particle optics (8 atoms, 96 k-points, 1 k-point for the optics, 13 empty bands): 31 s on 4 vCPUs (AMD EPYC).", "Together these used 11 vCPU-minutes."]}}